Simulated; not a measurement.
{"formula": "LaPrO2Br2", "space_group": "P4mm", "property": "relaxed structure and formation energy", "method": {"name": "r²SCAN+rVV10", "program": "our DFT code"}, "notes": ["The hull is built from a list of measured and predicted phases of these elements, in the same method. Most of those were relaxed by a learned potential and then loosely by DFT, which in a few left the potential's cell as it was.", "A label such as Br1 counts that element's sites, in the structure's order.", "Our list of phases has no other structure of this formula, so none was compared.", "Pr is calculated as trivalent, with its 4f electrons held in the core, so their moment and levels are left out. Its PAW file is pslibrary's, regenerated with an added f projector that was set by agreement with VASP.", "Holding 4f in the core leaves false steps in formation energy from one lanthanide to the next. In our tests against measurement, and relative to La₂O₃, the sesquioxides in plain r²SCAN are bound too weakly by 0.4 eV for each Pr, 0.25 for Nd and 0.1 for Sm, and too strongly by up to 0.1 for Tb to Er and 0.2 for Tm. Gd's and Lu's, with 4f in the valence, are 0.15 and 0.2 too weak on that scale. The steps are smaller in alloys. The energy above the hull mostly cancels these steps. A frozen 4f shell overstates the lanthanides' contraction. In our r²SCAN tests against measured cells, insulators' volumes were typically 2% too large with Pr or Nd and 1 to 2% too small with Dy to Tm, against 0.5% too large with Y, La or Lu. Pr's filled 4f level can really lie above the anions' bands, and narrow the gap greatly. Pr₂O₃'s measured optical gap is 3.9 eV (quoted by Boust et al., arXiv:2110.00400), while in our test HSE06 gave 5.3 with Pr's 4f shell frozen.", "The gap in r²SCAN+rVV10 is usually too narrow, unless a real 4f level lies inside it."], "structure": {"cell": {"a": 4.127, "c": 7.379}, "sites": [["La", "1a", 0, 0, 0], ["Pr", "1b", 0.5, 0.5, 0.3226], ["O", "2c", 0.5, 0, 0.1611], ["Br", "1a", 0, 0, 0.5211], ["Br", "1b", 0.5, 0.5, 0.7941]], "relaxed_in": "r²SCAN+rVV10", "before_relaxation": {"source": "a calculated one from the Open Quantum Materials Database", "space_group": "P4mm", "cell": {"a": 4.061, "c": 7.934}, "sites": [["La", "1a", 0, 0, 0], ["Pr", "1b", 0.5, 0.5, 0.307], ["O", "2c", 0.5, 0, 0.154], ["Br", "1a", 0, 0, 0.502], ["Br", "1b", 0.5, 0.5, 0.8015]]}}, "values": {"formation_energy_eV_per_atom": -3.26, "energy_above_hull_meV_per_atom": 0, "band_gap_eV": 4.38, "gap_is_direct": true, "least_direct_gap_eV": 4.38, "density_g_per_cm3": 6.23, "volume_Å3_per_atom": 20.95, "magnetic_order_without_4f_moments": "none", "dimensions_of_bonding": 3, "is_polar": true, "nearest_neighbours_Å": {"La–O": 2.38, "Pr–O": 2.38, "Pr–Br": 3.26, "La–Br": 3.29}, "neighbours": {"La": "4 O at 2.38 Å and 5 Br (4 at 3.29 and 1 at 3.53 Å) [1 more Br at 3.85 Å]", "Pr": "4 O at 2.38 Å and 5 Br (4 at 3.26 and 1 at 3.48 Å) [1 more Br at 3.90 Å]", "O": "2 La at 2.38 Å and 2 Pr at 2.38 Å", "Br1": "4 Pr at 3.26 Å and 1 La at 3.53 Å", "Br2": "4 La at 3.29 Å and 1 Pr at 3.48 Å"}, "shortest_distances_of_other_pairs_Å": {"La–Pr": 3.77}, "lowest_mixture_of_other_formulas": [{"formula": "LaOBr", "space_group": "P4/nmm", "share_of_atoms": 0.5, "formation_energy_eV_per_atom": -3.334, "structure_is_from": "the Materials Project"}, {"formula": "PrOBr", "space_group": "P4/nmm", "share_of_atoms": 0.5, "formation_energy_eV_per_atom": -3.186, "structure_is_from": "the Materials Project"}], "energy_above_that_mixture_meV_per_atom": 0}, "notes_on_the_results": {"notes": ["DFT reaches this structure both by itself and after a learned potential has taken the relaxation's first steps. No distortion of lower symmetry was looked for, except any that an order of spins or orbitals brings, so the crystal may be unstable against one.", "Through its 4 O and 5 Br, La shares faces with 4 La, edges with 8 Pr, and corners with 4 La. Through its 4 O and 5 Br, Pr shares faces with 4 Pr, edges with 8 La, and corners with 4 Pr.", "The crystal's strongest bonds, judged by their lengths, formed layers before its relaxation, and now form a three-dimensional network. A bond that joins them, Pr–Br, has shortened from 3.92 to 3.48 Å.", "The formation energy is relative to double hcp La, double hcp Pr, O₂ molecules and solid Br₂.", "No moments survive from a start with parallel spins.", "The band gap is direct, at Γ."], "on_the_method": {"known_error": "On compounds with a large volume per atom in our tests, it missed measured formation enthalpies by 0.06 eV per atom and volumes by 1.7% on average. Its competing phases and elements may have used any of our builds. Put on one zero, their energies agreed within 0.13 meV per atom in nine of ten, but about one magnetic run in fifty ended in another state."}}, "run_times": {"relaxation_and_ground_state": ["The learned potential PET-OMat, first guess at the structure, which DFT may not use (6 atoms): 10 s on 4 vCPUs (AMD EPYC).", "Our DFT code, r²SCAN+rVV10 single point, 3 runs (6 atoms): from 10 s (64 k-points, spin-polarised) to 10 s (294 k-points) on 4 vCPUs (Intel Xeon), summing to 30 s.", "Our DFT code, r²SCAN+rVV10 relaxation, 4 runs (6 atoms): from 6 s (64 k-points, 2 steps) to 32 s (64 k-points, 8 steps) on 4 vCPUs (Intel Xeon), summing to 54 s.", "Our DFT code, r²SCAN+rVV10 single point with band energies, 2 runs (6 atoms, 64 k-points): 7 s (bands at 3 k-points) and 12 s (bands at 66 k-points) on 4 vCPUs (Intel Xeon).", "Together these used 7.5 vCPU-minutes."]}}